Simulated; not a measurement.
{"material": "amorphous Hf₄₉Zr₂₉Al₂₂ oxide", "nominal_atomic_percent": {"Al": 7.61, "Hf": 16.96, "O": 65.4, "Zr": 10.03}, "how_its_cells_were_made": "The learned potential PET-MAD-S 1.6 cooled 6 melts of about 100 atoms (starting temperature 4100 to 4500 K) at 91 to 99 K/ps, with its pressure corrected to DFT's, to 45% of their starting temperature, and then to 300 K in a few ps. VASP, in r²SCAN+rVV10 without spin, then relaxed each glass's atoms and volume at 0 K. Springs kept the hot anions from pairing. So fast a quench leaves more disorder than a real glass has, and the composition may really crystallise or unmix.", "cell": "Number 1 of 6. One cell's values scatter about the glass's.", "atoms_in_the_cell": {"Al": 8, "Hf": 17, "O": 66, "Zr": 10}, "structure": {"method": "A learned potential's quench, last relaxed in r²SCAN+rVV10 by our DFT code.", "cubic_cell_side_angstrom": 10.709, "positions_angstrom": {"Al": [[3.25, 6.73, 10.13], [2.75, 5.87, 6.09], [4.43, 7.33, 2.49], [8.52, 9.06, 9.35], [5.04, 9.07, 4.94], [2.43, 3.05, 5.06], [3.47, 10.62, 9.29], [6.42, 10.25, 7.68]], "Hf": [[7.17, 3.84, 3.26], [8.99, 1.08, 8.38], [9.01, 8.34, 5.67], [7.04, 1.56, 0.33], [2.3, 10.03, 1.79], [9.85, 2.51, 2.17], [7.57, 6.95, 1.3], [10.11, 10.14, 2.42], [4.04, 3.06, 8.62], [4.84, 4.3, 0.75], [0.35, 7.05, 0.5], [5.74, 5.99, 8.34], [7.25, 9.83, 3.02], [3.64, 8.41, 7.3], [1.73, 8.23, 4.56], [6.47, 6.41, 4.94], [0.64, 3.26, 7.47]], "O": [[0.67, 0.84, 1.2], [1.37, 3.71, 3.76], [10.44, 1.34, 3.6], [6.05, 8.3, 2.07], [6.08, 4.48, 4.85], [9.85, 1.73, 6.67], [6.57, 5.33, 0.55], [4.87, 7.43, 4.22], [4.05, 2.62, 4.62], [7.12, 8.49, 4.68], [8.2, 2.49, 9.61], [9.21, 3.93, 3.49], [2.89, 3.5, 1.07], [1.91, 7.39, 6.67], [6.81, 2.09, 4.26], [10.68, 3.58, 0.7], [0.17, 9.44, 6.18], [5.43, 4.18, 7.61], [8.62, 6.21, 5.15], [10.5, 7.58, 4.42], [2.04, 3.62, 8.9], [2.09, 6.0, 0.6], [2.43, 9.74, 8.19], [9.24, 6.03, 0.69], [6.97, 6.64, 6.89], [1.09, 9.97, 3.64], [7.15, 8.09, 10.24], [4.33, 7.41, 0.69], [2.15, 6.16, 4.42], [7.91, 3.7, 6.67], [0.42, 5.99, 2.41], [4.54, 7.65, 9.01], [8.55, 0.74, 1.88], [3.08, 1.5, 9.71], [8.07, 3.16, 1.32], [7.19, 5.94, 3.03], [1.71, 7.45, 9.47], [4.19, 5.51, 2.39], [7.62, 5.4, 8.95], [10.04, 4.5, 8.67], [4.59, 1.82, 7.27], [5.45, 2.72, 10.2], [0.11, 1.96, 9.03], [5.7, 2.96, 2.06], [9.05, 10.03, 4.26], [5.51, 10.41, 3.98], [7.78, 10.7, 9.89], [5.21, 10.27, 9.05], [7.16, 1.08, 7.25], [0.59, 8.85, 1.31], [3.21, 0.86, 2.49], [9.87, 7.92, 9.77], [4.18, 5.17, 9.68], [2.94, 8.35, 2.77], [8.64, 8.69, 1.99], [10.61, 4.68, 6.15], [9.81, 7.31, 7.24], [3.29, 9.21, 5.39], [2.5, 4.19, 6.43], [1.57, 1.85, 6.01], [7.91, 9.26, 7.64], [6.03, 0.07, 1.37], [10.05, 10.11, 8.76], [5.39, 9.26, 6.65], [4.31, 6.45, 6.71], [3.4, 9.79, 0.14]], "Zr": [[5.42, 9.05, 0.1], [0.12, 0.6, 5.36], [2.2, 4.97, 2.38], [8.8, 5.39, 7.19], [8.75, 4.37, 10.26], [10.42, 5.48, 4.28], [1.43, 2.4, 10.53], [0.48, 8.5, 8.18], [4.86, 1.5, 3.26], [6.23, 2.72, 6.25]]}}, "density": {"method": "The volume that VASP's r²SCAN+rVV10 gave after the learned potential's quench.", "known_error": "It was 4% from the measured density (root mean square) in 45 oxide glasses and dense films.", "g_per_cm3": 7.06}, "thermal_conductivity": {"method": "Calculated by the harmonic theory of Allen and Feldman, in r²SCAN+rVV10 without spin, by our plane-wave PAW DFT code. That relaxed the cell's atoms again at its volume, to 0.003 eV/Å, and found its force constants by perturbation theory, at 500 eV and Γ. They were interpolated to 4×4×4 wavevectors, with the long-ranged forces of the Born charges. A mode's diffusivity sums its couplings to the others by the heat flux, and we gave that sum's delta function a Gaussian's standard deviation of 1.2 meV, which is four spacings of the lower half of the modes. The modes have Bose–Einstein statistics, and the structure is frozen at every temperature. Anharmonicity, the long free paths of sound waves, any electrons' heat and a film's interfaces are left out.", "known_error": "It usually reads low, and it failed its check on films. For about 55 bulk oxide glasses at room temperature, it gave a median 0.8 of the measured value, and 0.65 to 1.1 for eight in ten. About a quarter of those were measured as diffusivities, which we multiplied by our own heat capacities. For 19 oxide and nitride films the median was 0.8 too, but that range was 0.5 to 1.6, and it predicted the changes between one laboratory's films no better than assuming none. In–Zn and In–Ga–Zn oxides read 0.45 to 0.75, and no oxide of Hf or Zr could be checked. Other temperatures are nearly unchecked, and the cold values can be much lower still, as Si₃N₄'s was at 100 K.", "at_300_k_w_per_m_k": 0.868, "along_x_y_and_z_at_300_k_w_per_m_k": [0.882, 0.84, 0.884], "by_temperature_w_per_m_k": {"100 K": 0.401, "150 K": 0.572, "200 K": 0.703, "250 K": 0.799, "300 K": 0.868, "400 K": 0.956, "500 K": 1.0, "600 K": 1.03}}, "dielectric_response": {"method": "Perturbation theory in r²SCAN+rVV10 by our DFT code, on a shifted 2×2×2 mesh, with the ions' part from the harmonic modes at Γ. One soft mode can dominate that part in a cell.", "known_error": "These weren't themselves checked against measurements. In 356 oxide cells both constants were a median 2% above those of a method in VASP, whose static constant erred by about 25% against measured oxides. That one was 1.6 to 1.8 times too high for five of nine films with much La or Zr, and only 0.4 to 0.6 of the four highest measured constants, those of Nb₂O₅, SrTa₂O₆, LaLuO₃ and a bismuth borate.", "electronic_dielectric_constant": 4.14, "static_dielectric_constant": 21.0, "mean_born_charges_e": {"Al": 3.0, "Hf": 4.94, "O": -2.4, "Zr": 5.07}}, "run_times": ["r²SCAN+rVV10 relaxation, perturbation theory with a field and Allen–Feldman sums in our DFT code (101 atoms): 675 s on 16 vCPUs (AMD EPYC)."]}